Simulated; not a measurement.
{"formula": "Cs2As3", "space_group": "Fmmm", "property": "relaxed structure and formation energy", "method": {"name": "r²SCAN+rVV10", "program": "dft", "known_error": "On compounds with a large volume per atom in our tests, it missed measured formation enthalpies by 0.06 eV per atom and volumes by 1.7% on average. Its competing phases and elements may have used one too. Put on one zero, their energies agreed within 0.13 meV per atom in nine of ten, but about one magnetic run in fifty ended in another state."}, "notes": ["A learned potential took the relaxation's first steps, and DFT finished it. No distortion of lower symmetry was looked for, except any that an order of spins or orbitals brings, so the crystal may be unstable against one.", "The hull is built from a list of measured and predicted phases of these elements, in the same method. Most of those were relaxed by a learned potential and then loosely by DFT, which in a few left the potential's cell as it was.", "A label such as Cs1 counts that element's sites, in the structure's order.", "The formation energy is relative to bcc Cs and grey As.", "Our list of phases has no other structure of this formula, so none was compared."], "caution": "Some of these results are doubtful; see the notes after them.", "structure": {"cell": {"a": 9.569, "b": 10.469, "c": 15.51}, "sites": [["Cs", "8f", 0.25, 0.25, 0.25], ["Cs", "8h", 0, 0.2275, 0], ["As", "8i", 0, 0, 0.3455], ["As", "16n", 0.2149, 0, 0.4233]], "relaxed_in": "r²SCAN+rVV10", "before_relaxation": {"source": "a calculated one from the Materials Project", "space_group": "Fmmm", "cell": {"a": 9.711, "b": 10.581, "c": 15.775}, "sites": [["Cs", "8f", 0.25, 0.25, 0.25], ["Cs", "8h", 0, 0.2279, 0], ["As", "8i", 0, 0, 0.3477], ["As", "16n", 0.2126, 0, 0.4241]]}}, "values": {"formation_energy_eV_per_atom": -0.592, "energy_above_hull_meV_per_atom": 0, "cohesive_energy_eV_per_atom": 2.74, "band_gap_eV": 0.66, "gap_is_direct": true, "least_direct_gap_eV": 0.66, "density_g_per_cm3": 4.19, "volume_Å3_per_atom": 38.84, "magnetic_order": "none", "dimensions_of_bonding": 3, "is_polar": false, "nearest_neighbours_Å": {"As–As": 2.38, "Cs–As": 3.71}, "neighbours": {"Cs1": "8 As (4 at 3.77 and 4 at 3.84 Å)", "Cs2": "10 As (4 at 3.71, 2 at 3.73 and 4 at 3.81 Å)", "As1": "2 As at 2.38 Å (119° apart) and 6 Cs (2 at 3.73 and 4 at 3.84 Å)", "As2": "2 As at 2.38 Å (120° apart) and 6 Cs (2 at 3.71, 2 at 3.77 and 2 at 3.81 Å)"}, "lowest_mixture_of_other_formulas": [{"formula": "CsAs", "space_group": "P2_1/c", "share_of_atoms": 0.5, "formation_energy_eV_per_atom": -0.622, "structure_is_by_analogy": true}, {"formula": "Cs3As7", "space_group": "Pbca", "share_of_atoms": 0.5, "formation_energy_eV_per_atom": -0.496, "structure_is_from": "the Materials Project"}], "energy_above_that_mixture_meV_per_atom": -33}, "notes_on_the_results": {"notes": ["With a gap as narrow as this crystal's, r²SCAN+rVV10 can put the wrong valley lowest, as it does in Ge.", "The CsAs in the mixture lies 24 meV per atom below a measured form, which is in space group P-62m (COD 7222736).", "The relaxed crystal is itself among the listed phases, one from the Materials Project, and the Materials Project or the COD lists a sample in its space group.", "No moments survive from a start with parallel spins.", "The band gap is direct, at the zone-boundary point k = (0, 1, 0). Here k is in the reciprocal axes of the conventional cell.", "At its size, the gap in r²SCAN+rVV10 is typically 20 to 40% too narrow, by our tests, and can be under half the real one."]}, "run_times": {"relaxation_and_ground_state": ["r²SCAN+rVV10 single point (10 atoms, 32 k-points, spin-polarised): 14 s on 4 vCPUs (AMD EPYC).", "r²SCAN+rVV10 relaxation, 2 runs (10 atoms): 10 s (45 k-points, 6 steps) and 14 s (96 k-points, 2 steps) on 16 vCPUs (AMD EPYC).", "r²SCAN+rVV10 single point with band energies (10 atoms, 75 k-points, bands at 62 k-points): 12 s on 16 vCPUs (AMD EPYC).", "r²SCAN+rVV10 single point with band energies, 2 runs (10 atoms, 75 k-points): 14 s (bands at 5 k-points) and 14 s (bands at 10 k-points) on 4 vCPUs (AMD EPYC).", "Together these used 12 vCPU-minutes."]}}